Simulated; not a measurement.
{"formula": "FeB4O7", "space_group": "P2_1/m", "property": "orbital make-up of the electronic states", "method": {"name": "r²SCAN+U (U = 2.5 eV on Fe), with Löwdin's projections of the states", "program": "our DFT code", "known_error": "In our tests on eleven compounds of Cr to Ni, VASP's U, which acts on other orbitals than our DFT code's, gave the d states 1 to 9 points more of the valence edge, in one made the lowest empty state another band's, and moved the d states' centre up by up to 0.4 eV and the anion's p down by up to 0.6 in the five where those were compared, while another choice of orbitals often changes a share by 10 to 60% of itself."}, "notes": ["Our DFT code projects the states on free atoms' orbitals, made orthogonal by Löwdin's method, and our own script averages over energy, so counts and shares are approximate.", "A shell's centre is the mean energy of the middle 80% of its filled states, over all its element's atoms, and its marks are the means around their 10% and 90% points. Its count includes its share of the bonds, so a formally empty shell has one too.", "Energies are from the valence-band top, and states are counted down to −12 eV. A shell may have gaps between its marks, so its centre is a mean and needn't be a level. Weight in a distant band can pull a mark far out, and the centre too.", "The U lowers the filled states of the shell that it acts on and raises the empty ones, so these figures depend on its size.", "The shares of the highest filled and the lowest empty state are means over any states that are degenerate with them. Those within 0.3 eV can differ, since a flatter band nearby can outweigh that state.", "The rest of the states lies in shells that aren't named, such as most elements' outer s, or in no orbital, as between the atoms. Most metals' empty p shells aren't projected on, so their neighbours' counts and shares take in part of that weight.", "The remaining notes are on the crystal's structure and ground state.", "In our tests on oxides, the gap in r²SCAN with a U missed measured ones by 0.5 eV on average, and was about as often too wide as too narrow.", "r²SCAN+U can choose the wrong magnetic order, or give one to a crystal that really has none.", "With a U, an order of the d orbitals can distort a crystal far more than it really does."], "caution": "Some of these results are doubtful; see the notes after them.", "values": {"filled_shells": {"Fe 3d": {"electrons_per_atom": 6.2, "centre_eV": -3.44, "lower_mark_eV": -6.2, "upper_mark_eV": -0.3}, "B 2p": {"electrons_per_atom": 1.1, "centre_eV": -7.83, "lower_mark_eV": -10.1, "upper_mark_eV": -4.8}, "O 2p": {"electrons_per_atom": 4.9, "centre_eV": -5.58, "lower_mark_eV": -9.9, "upper_mark_eV": -2.4}}, "shares_within_0.3_eV_of_the_valence_band_top_percent": {"Fe 3d": 90, "O 2p": 8, "B 2p": 1, "the rest": 1}, "shares_within_0.3_eV_of_the_conduction_band_bottom_percent": {"Fe 3d": 93, "O 2p": 3, "B 2p": 1, "the rest": 3}, "shares_of_the_highest_filled_state_percent": {"Fe 3d": 89, "O 2p": 10, "B 2p": 1, "the rest": 1}, "shares_of_the_lowest_empty_state_percent": {"Fe 3d": 93, "O 2p": 3, "B 2p": 2, "the rest": 3}}, "structure": {"cell": {"a": 6.322, "b": 5.188, "c": 6.362, "beta": 117.66}, "sites": [["Fe", "2e", 0.2276, 0.25, 0.2258], ["B", "2e", 0.6847, 0.25, 0.9213], ["B", "2e", 0.9188, 0.25, 0.6817], ["B", "4f", 0.296, 0.5002, 0.7056], ["O", "2e", 0.1922, 0.25, 0.756], ["O", "2e", 0.7569, 0.25, 0.1924], ["O", "2e", 0.913, 0.25, 0.9104], ["O", "4f", 0.1913, 0.5228, 0.452], ["O", "4f", 0.4488, 0.5233, 0.1874]], "relaxed_in": "r²SCAN+U (U = 2.5 eV on Fe)", "starting_structure": "a calculated one from the Materials Project"}, "ground_state": {"method": "r²SCAN+U", "program": "our DFT code", "energy_above_hull_meV_per_atom": 7, "magnetic_order": "antiferromagnetic"}, "notes_on_the_results": {"notes": ["What a shell has below the lowest energy that is counted, as in the 2s bands of N, O and F, is left out, so its count can be short. That limit may run through a band here, so the marks and centres of B 2p may depend on it.", "The remaining notes are on the crystal's structure and ground state.", "The crystal's structure is within 0.1 Å of space group Cmcm.", "The crystal's relaxation began in space group Cmcm with 24 atoms in the primitive cell, and didn't keep that symmetry.", "The electrons with a U may settle in several states, and this is the lowest that a search found in this cell."]}, "run_times": {"this_property": ["Our DFT code, r²SCAN+U single point with density of states (48 atoms, 75 k-points, 600-point k-mesh for the density of states, spin-polarised): 5.4 min on 16 vCPUs (AMD EPYC)."]}}